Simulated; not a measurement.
{"formula": "Li3(TeO3)(OH)", "space_group": "P2_1/m", "property": "Bader charges", "method": {"name": "r²SCAN+rVV10, with Bader's analysis of the density", "program": "our DFT code", "known_error": "In our tests on over 100 crystals, our DFT code's and VASP's mean charges of an element differed by 0.01 e in the median, and by about 0.3 e at most, in perchlorates, where our DFT code's match a calculation with all the electrons."}, "notes": ["Sites are numbered by element in the order of the structure's list, and are given only where an element's atoms differ by 0.05 e or more.", "A Bader charge is not an oxidation state: in a salt it's usually smaller, and in an alloy it also counts how the atoms share the space.", "Our own script averages the atoms' charges, and gives any maximum of the density on a bond between two like atoms of a non-metal or metalloid to those atoms.", "The values leave out spin–orbit coupling.", "The remaining notes are on the crystal's structure and ground state.", "The gap in r²SCAN+rVV10 is typically 20 to 30% too narrow, by our tests."], "values": {"mean_charges_e": {"Li": 0.89, "H": 0.54, "Te": 2.28, "O": -1.38}, "charges_of_unlike_sites_e": {"O1": -1.36, "O2": -1.42, "O3": -1.36}, "mean_basin_volumes_Å3": {"Li": 3.0, "H": 2.8, "Te": 20.0, "O": 17.5}}, "structure": {"cell": {"a": 5.388, "b": 6.299, "c": 6.55, "beta": 113.53}, "sites": [["Li", "2e", 0.2195, 0.25, 0.1508], ["Li", "4f", 0.2468, 0.5165, 0.8433], ["H", "2e", 0.0411, 0.25, 0.458], ["Te", "2e", 0.6728, 0.25, 0.6744], ["O", "2e", 0.0505, 0.25, 0.8144], ["O", "2e", 0.9806, 0.25, 0.2984], ["O", "4f", 0.4032, 0.5257, 0.1735]], "relaxed_in": "r²SCAN+rVV10", "starting_structure": "a measured one from the Crystallography Open Database"}, "ground_state": {"method": "r²SCAN+rVV10", "program": "our DFT code", "energy_above_hull_meV_per_atom": 0, "magnetic_order": "none"}, "run_times": {"this_property": ["Our DFT code, r²SCAN+rVV10 single point with Bader charges (18 atoms, 180 k-points): 9 s on 16 vCPUs (AMD EPYC)."]}}